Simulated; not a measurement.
{"formula": "RbCuFe2Br8", "space_group": "C2/m", "property": "effective masses", "method": {"name": "r²SCAN+U+rVV10 without spin–orbit coupling or phonons, as the bare bands' conductivity masses, averaged over each edge's carriers at 300 K", "program": "The DFT code and BoltzTraP2 26.3.1"}, "notes": ["A carrier's mass is the harmonic mean over directions.", "The distance to the next band is the least at one k-point, among the states within 0.1 eV of the edge.", "The moments are held in their order, which a real crystal may have lost at 300 K. Another order, even of nearly the same energy, can halve or double a heavy mass.", "Values are capped at 50 mₑ. A heavier mass is only rough, and the interpolation's noise can make it far too light.", "These masses can depend strongly on the U, and with the same U two codes differed by a quarter in one of our tests. Real carriers in such a crystal may hop as small polarons, which are left out.", "The remaining notes are on the crystal's structure and ground state.", "r²SCAN binds monovalent Cu in halides too weakly against divalent Cu and the metal, by 0.3 to 0.5 eV for each Cu atom in our tests against measurement. So it makes the real CuCl, CuBr and CuI unstable, and halides with less Cu too stable.", "In our tests on five chlorides and bromides, the gap in r²SCAN with a U was up to 1.5 eV too narrow.", "r²SCAN+U+rVV10 can choose the wrong magnetic order, or give one to a crystal that really has none."], "caution": "Some of these results are doubtful; see the notes after them.", "structure": {"cell": {"a": 10.574, "b": 7.488, "c": 9.572, "beta": 99.79}, "sites": [["Rb", "2a", 0, 0, 0], ["Cu", "2c", 0, 0, 0.5], ["Fe", "4i", 0.3929, 0, 0.7112], ["Br", "4i", 0.2385, 0, 0.5019], ["Br", "4i", 0.3177, 0, 0.9288], ["Br", "8j", 0.0294, 0.2486, 0.7042]], "relaxed_in": "r²SCAN+U+rVV10 (U = 2.5 eV on Fe)", "starting_structure": "a calculated one from the Alexandria database"}, "values": {"electron_mass_mₑ": 3.6, "electron_masses_by_direction_mₑ": {"along b": 1.2, "at 4° from c": "over 50", "at 4° from the normal to the bc plane": "over 50"}, "electron_density_of_states_mass_mₑ": 6.2, "effective_density_of_conduction_states_at_300_K_per_cm3": 3.9e+20, "distance_to_the_next_conduction_band_of_its_spin_eV": 0.03, "hole_mass_mₑ": 12, "hole_masses_by_direction_mₑ": {"at 4° from the normal to the bc plane": 6.7, "at 4° from c": 18, "along b": 19}, "hole_density_of_states_mass_mₑ": 7.8, "effective_density_of_valence_states_at_300_K_per_cm3": 5.5e+20, "distance_to_the_next_valence_band_of_its_spin_eV": 0.05}, "ground_state": {"method": "r²SCAN+U+rVV10", "program": "dft", "energy_above_hull_meV_per_atom": 76, "magnetic_order": "antiferromagnetic"}, "notes_on_the_results": {"notes": ["Electrons: 1.22 mₑ along b, 140 at 4° from c and 420 at 4° from the normal to the bc plane, with a harmonic mean of 3.60. Their density-of-states mass, with all bands and valleys, is 6.18 mₑ. At the edge's own wavevector, the next band of its spin lies 0.13 eV higher. Among the states within 0.1 eV of the edge, that vertical distance falls to about 0.03 eV.", "The gap of these bands, 0.76 eV, is well under HSE06's, 1.81, but HSE06 can overstate the gaps of such compounds, so either may be the nearer.", "The magnetic cell is twice as large as the crystal's primitive cell. That folds the bands, so the next band can be the same one, brought from another wavevector."], "on_the_method": {"known_error": "We have no test on magnets or on bands as narrow as its electrons' and holes', whose masses depend strongly on the functional and the U, and whose real carriers often hop as small polarons."}}, "run_times": {"this_property": ["r²SCAN+U+rVV10 single point with band energies, 6 runs (24 atoms, 54 k-points, spin-polarised): from 36 s (bands at 1 k-point) to 3.2 min (bands at 320 k-points) on 16 vCPUs (Intel Xeon), summing to 13 min.", "BoltzTraP2, band interpolation and Boltzmann transport (24 atoms, 18 bands, 441 irreducible k-points): 5 s on 4 vCPUs (Intel Xeon).", "Together these used 3.6 vCPU-hours."]}}